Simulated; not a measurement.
{"formula": "Ti8C3N", "space_group": "P6_3mc", "property": "orbital make-up of the electronic states", "method": {"name": "r²SCAN, with Löwdin's projections of the states", "program": "our DFT code", "known_error": "In our tests on 61 crystals, our DFT code and VASP agreed within 0.05 eV on a centre and 1 point on a share nine times in ten, but another choice of orbitals often changes a share by 10 to 60% of itself, and typically moves a centre by 0.1 eV, or by 0.3 for an early metal's d and 0.7 for a metal's p."}, "notes": ["Our DFT code projects the states on free atoms' orbitals, made orthogonal by Löwdin's method, and our own script averages over energy, so counts and shares are approximate.", "A shell's centre is the mean energy of the middle 80% of its filled states, over all its element's atoms, and its marks are the means around their 10% and 90% points. Its count includes its share of the bonds, so a formally empty shell has one too.", "What a shell has below the lowest energy that is counted, as in the 2s bands of N, O and F, is left out, so its count can be short.", "Energies are from the Fermi level, and states are counted down to −12 eV. A shell may have gaps between its marks, so its centre is a mean and needn't be a level. Weight in a distant band can pull a mark far out, and the centre too.", "Densities of states are of both spins, and are converged to about 5%, except beside narrow peaks and in dips. Those at the Fermi level are averaged over about 0.1 eV, so beside a steep edge they take in its tail.", "The rest of the states lies in shells that aren't named, such as most elements' outer s, or in no orbital, as between the atoms. Most metals' empty p shells aren't projected on, so their neighbours' counts and shares take in part of that weight."], "structure": {"cell": {"a": 6.042, "c": 9.842}, "sites": [["Ti", "2a", 0, 0, 0], ["Ti", "2b", "1/3", "2/3", 0.2294], ["Ti", "6c", 0.1645, 0.8355, 0.7381], ["Ti", "6c", 0.4916, 0.5084, 0.9867], ["C", "6c", 0.1669, 0.8331, 0.1133], ["N", "2b", "1/3", "2/3", 0.8579]], "relaxed_in": "r²SCAN", "starting_structure": "a calculated one from the Alexandria database"}, "values": {"filled_shells": {"Ti 3d": {"electrons_per_atom": 2.8, "centre_eV": -2.06, "lower_mark_eV": -5.8, "upper_mark_eV": -0.4}, "C 2p": {"electrons_per_atom": 3.4, "centre_eV": -3.62, "lower_mark_eV": -5.0, "upper_mark_eV": -2.3}, "N 2p": {"electrons_per_atom": 4.2, "centre_eV": -5.24, "lower_mark_eV": -5.8, "upper_mark_eV": -3.6}}, "states_at_the_fermi_level_per_eV_per_atom": 0.58, "mean_states_per_eV_per_atom_in_ranges_from_the_fermi_level": {"−1.5 to 0 eV": 0.74, "−0.3 to 0 eV": 0.49, "0 to 0.3 eV": 0.69, "0 to 1.5 eV": 0.72}, "shares_at_the_fermi_level_percent": {"Ti 3d": 91, "C 2p": 2, "N 2p": 1, "the rest": 7}, "states_at_the_fermi_level_per_eV_per_atom_of_its_element": {"Ti 3d": 0.79, "C 2p": 0.05, "N 2p": 0.049}}, "ground_state": {"method": "r²SCAN", "program": "our DFT code", "energy_above_hull_meV_per_atom": 39, "magnetic_order": "none"}, "notes_on_the_results": {"notes": ["Within 1.5 eV of the Fermi level the density of states, per eV and atom and averaged over about 0.1 eV, is highest (1.22) at −1.20 eV. It stays above half of that from −1.38 to −0.63 eV. Within 1.5 eV of the Fermi level it is lowest (0.39) at −0.15 eV."]}, "run_times": {"this_property": ["Our DFT code, r²SCAN single point with density of states (24 atoms, 196 k-points, 1,183-point k-mesh for the density of states): 52 s on 16 vCPUs (AMD EPYC)."]}}